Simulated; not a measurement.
{"formula": "LaMg4Ga2", "space_group": "P4_2/mnm", "property": "plasma frequency and Fermi velocity", "method": {"name": "r²SCAN", "program": "The DFT code and BoltzTraP2 26.3.1", "known_error": "In our tests on 28 metals, its plasma frequencies missed the measured ones by 13% in the median and were mostly too high, most of all in the magnets Fe and FeSn, at 1.7 and 2.6 times the measured."}, "notes": ["BoltzTraP2 interpolated the bands from 180 irreducible k-points. The sums over the Fermi surface are at 300 K, without spin–orbit coupling. The plasma frequency is Drude's, unscreened. All electrons are taken to have one mean free path λ, which isn't calculated. Correlations that make electrons heavier are left out."], "caution": "The crystal's structure or ground state is in some doubt; see the notes after the results.", "structure": {"cell": {"a": 8.482, "c": 4.433}, "sites": [["La", "2a", 0, 0, 0], ["Mg", "8i", 0.1646, 0.5919, 0], ["Ga", "4f", 0.2916, 0.2916, 0]], "relaxed_in": "r²SCAN", "starting_structure": "a calculated one from the Alexandria database"}, "values": {"plasma_frequency_eV": 3.54, "rms_fermi_velocity_1e5_m_per_s": 4.53, "resistivity_times_mean_free_path_1e-16_ohm_m2": 19.1, "lowest_plasma_frequency_eV": 3.45, "highest_plasma_frequency_eV": 3.72, "resistivity_times_mean_free_path_along_best_axis_1e-16_ohm_m2": 17.9, "resistivity_times_mean_free_path_along_worst_axis_1e-16_ohm_m2": 19.8}, "ground_state": {"method": "r²SCAN", "program": "dft", "energy_above_hull_meV_per_atom": 37, "magnetic_order": "none"}, "notes_on_the_results": {"notes": ["The plasma frequency is 3.45 eV in the ab plane and 3.72 along c, with a root mean square of 3.54. On their own k-mesh, these sums have 0.53 states per eV and atom at the Fermi level.", "The resistivity times λ is 19.8 × 10⁻¹⁶ Ω m² in the ab plane and 17.9 along c, with a harmonic mean of 19.1.", "The remaining notes are on the crystal's structure and ground state.", "Another structure of this formula, one from Alexandria in space group Cmmm, lies 31 meV per atom below the crystal."]}, "run_times": {"this_property": ["r²SCAN single point with band energies, 5 runs (14 atoms, 160 k-points): from 7 s (bands at 36 k-points) to 23 s (bands at 320 k-points) on 16 vCPUs (AMD EPYC), summing to 74 s.", "BoltzTraP2, band interpolation and Boltzmann transport, 3 runs (14 atoms, 10 bands): from 6 s (36 irreducible k-points) to 6 s (180 irreducible k-points) on 4 vCPUs (AMD EPYC), summing to 18 s.", "Together these used 21 vCPU-minutes."]}}